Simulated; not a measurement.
{"formula": "YNiBi", "space_group": "F-43m", "property": "piezoelectric response", "method": {"name": "r²SCAN, from the Berry phases and stresses of strained cells, the Born charges and the vibrations at Γ, at 0 K", "program": "dft", "known_error": "In our tests of r²SCAN on three crystals like wurtzite, d₃₃ was 2 to 20% from the measured one, and a soft crystal's coefficients, or those whose electrons' and atoms' parts largely cancel, can be much further off."}, "notes": ["The coefficients are the independent ones of one domain, in Voigt's notation, with x along a and y in the plane of a and b. e is for a held strain, and d for a free crystal.", "The remaining notes are on the crystal's structure and ground state.", "The ground state's two gaps alone don't show whether spin–orbit coupling has inverted the bands.", "Without spin–orbit coupling, the gap in r²SCAN of a compound of Pb, Bi or Po can be far wider than the real one, as it is in PbTe and Bi₂Te₃."], "caution": "Some of these results are doubtful; see the notes after them.", "structure": {"cell": {"a": 6.449}, "sites": [["Y", "4a", 0, 0, 0], ["Ni", "4c", 0.25, 0.25, 0.25], ["Bi", "4b", 0.5, 0.5, 0.5]], "relaxed_in": "r²SCAN", "starting_structure": "a calculated one from the Materials Project"}, "values": {"largest_longitudinal_e_C_per_m2": 0.27, "largest_longitudinal_d_pC_per_N": 2.9, "largest_shear_d_pC_per_N": 5.1, "size_of_hydrostatic_d_pC_per_N": 0.0, "largest_longitudinal_g_mV_m_per_N": 14.6, "largest_thickness_coupling_k2_percent": 0.2, "largest_shear_thickness_coupling_k2_percent": 0.6, "largest_clamped_film_e31f_C_per_m2": 0.29, "largest_harvesting_figure_GPa": 0.4, "e_C_per_m2": {"e14": 0.23}, "d_pC_per_N": {"d14": 5.1}, "elastic_constants_GPa": {"C11": 182, "C12": 40.9, "C44": 46.1}}, "ground_state": {"method": "r²SCAN", "program": "dft", "energy_above_hull_meV_per_atom": 0, "magnetic_order": "none"}, "notes_on_the_results": {"notes": ["The longitudinal e is largest in size along [111], at +0.27 C/m². Of that, +0.04 comes from the electrons with the atoms held, and +0.23 from the atoms' shifts, to which the vibration at 180 cm⁻¹ (57% Y and 41% Ni, by kinetic energy) gives +0.27.", "A plate's most nearly longitudinal thickness vibration has a coupling k² of up to 0.2%, with the plate's normal along [111]. Along it, the static permittivity with the cell held is 22.5, and the stiffness against stretching is 149 GPa. A shear thickness vibration's k² is up to 0.6%, with the normal along [110]. Its motion is along (x, y, z) = (0.00, 0.00, 1.00), with an e of 0.23 C/m² in size and a stiffness at zero field of 46.1 GPa. The static permittivity along that normal is 22.5.", "In a film that its substrate holds in the plane, the transverse coefficient e₃₁,f, which is the charge on its faces for a stretch in the plane, is up to 0.29 C/m² in size, with the film's normal along (x, y, z) = (0.40, 0.40, 0.83). With that normal, e₃₁,f is −0.29 C/m² for a stretch along (x, y, z) = (0.71, −0.71, 0.00), against −0.07 for one across that. Of the −0.29, −0.04 comes from the electrons with the atoms held, and −0.25 from the atoms' shifts, to which the vibration at 180 cm⁻¹ (57% Y and 41% Ni, by kinetic energy) gives −0.29. The harvesting figure e₃₁,f²/ε is up to 0.4 GPa, with the normal along (x, y, z) = (0.40, 0.40, 0.83), where the film's relative permittivity is 22.6.", "In size, the largest longitudinal d is 2.9 pC/N, along [111]. The largest voltage coefficient g of a plate with electrodes on its faces, which is d over the free crystal's permittivity, both along its normal, is 14.6 mV m/N, along [111]. The largest shear coefficient of any cut is 5.1 pC/N in size, with the field along [001], and the shear in the plane normal to the field. The crystal isn't polar, so an equal pressure on all sides gives no polarisation.", "Spin–orbit coupling may invert the bands, and these values, which leave it out, could then be far off."]}, "run_times": {"this_property": ["r²SCAN DFPT Γ-point phonons, permittivity and Born charges with their ground state (3 atoms, 7×7×7 k-mesh, 7×7×7 k-mesh for the density and further k-points of its own for the field's response): 22 s on 4 vCPUs (AMD EPYC).", "r²SCAN single point with Berry-phase polarisation, 3 runs (3 atoms, 10×10×10 k-mesh): 12 to 28 s each on 4 vCPUs (AMD EPYC), summing to 67 s.", "Together these used 5.9 vCPU-minutes."]}}